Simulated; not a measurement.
{"formula": "Zr5Ti7O24", "space_group": "Pc", "property": "point defect", "of": {"defect": "Eu on Zr's site", "site": ["Zr", "2a", 0.7786, 0.251, 0.7159]}, "method": {"name": "r²SCAN supercell at one k-point, searched from several starting structures in PBEsol, corrected for its size, and set against HSE06's band edges", "program": "VASP 6.6.1, with our DFT code for the band edges and the permittivity, and pydefect 0.10.1 for the correction", "known_error": "Levels of a 4f shell weren't checked against measurement, but in r²SCAN Eu's lay 1.1 and 2.9 eV nearer the valence band, in two crystals, than an empirical model of spectra puts them; formation energies were 0.5 eV off for Schottky and Frenkel pairs, nearly all in halides, and a like calculation of neutral oxygen vacancies was 0.8 eV off."}, "notes": ["Where Eu has a partly filled d or f shell, its levels are less sure, since r²SCAN misplaces such a shell. Spin–orbit coupling is left out, though it is strong in the f shell of Eu.", "The remaining notes are on the crystal's structure and ground state.", "In a wide-gap oxide of Ti, V, Nb, Ta, Mo or W, the gap in r²SCAN is typically 0 to 15% below the measured edge of absorption, by our tests."], "caution": "Some of these results are doubtful; see the notes after them.", "structure": {"cell": {"a": 5.352, "b": 14.392, "c": 11.375, "beta": 118.16}, "sites": [["Zr", "2a", 0, 0.0793, 0], ["Zr", "2a", -0.0001, 0.2516, 0.466], ["Zr", "2a", 0.2874, 0.2568, 0.2207], ["Zr", "2a", 0.4994, 0.2549, 0.9707], ["Zr", "2a", 0.7786, 0.251, 0.7159], ["Ti", "2a", 0.2982, 0.4179, 0.6835], ["Ti", "2a", 0.3534, 0.0835, 0.7489], ["Ti", "2a", 0.4155, 0.4204, 0.4347], ["Ti", "2a", 0.4724, 0.0847, 0.4928], ["Ti", "2a", 0.8022, 0.4223, 0.1843], ["Ti", "2a", 0.8403, 0.0845, 0.2418], ["Ti", "2a", 0.9175, 0.419, 0.9337], ["O", "2a", 0.0141, 0.3302, 0.6259], ["O", "2a", 0.0565, 0.34, 0.328], ["O", "2a", 0.072, 0.0065, 0.1698], ["O", "2a", 0.0834, 0.3317, 0.8738], ["O", "2a", 0.0777, 0.0225, 0.4038], ["O", "2a", 0.1894, 0.4887, 0.5177], ["O", "2a", 0.1939, 0.1678, 0.8156], ["O", "2a", 0.198, 0.4902, 0.2686], ["O", "2a", 0.2263, 0.1692, 0.3536], ["O", "2a", 0.2847, 0.1814, 0.065], ["O", "2a", 0.3235, 0.1621, 0.6029], ["O", "2a", 0.4477, 0.3372, 0.5779], ["O", "2a", 0.5115, 0.3382, 0.1253], ["O", "2a", 0.5539, 0.3383, 0.8287], ["O", "2a", 0.5504, 0.0024, 0.6509], ["O", "2a", 0.5774, 0.0079, 0.909], ["O", "2a", 0.5922, 0.3347, 0.3775], ["O", "2a", 0.6928, 0.4904, 0.0182], ["O", "2a", 0.6956, 0.4869, 0.7674], ["O", "2a", 0.6945, 0.1738, 0.3105], ["O", "2a", 0.7139, 0.1636, 0.8478], ["O", "2a", 0.7669, 0.1699, 0.5606], ["O", "2a", 0.8276, 0.1657, 0.1039], ["O", "2a", 0.9457, 0.339, 0.0776]], "relaxed_in": "r²SCAN", "starting_structure": "a calculated one from the Materials Project"}, "values": {"host_band_gap_eV": 4.84, "stable_charges": [2, 1, 0, -1, -2], "further_charges_may_be_stable": true, "transition_levels": [{"charges": "+2/+1", "above_valence_band_eV": 0.82, "below_conduction_band_eV": 4.02}, {"charges": "+1/0", "above_valence_band_eV": 0.83, "below_conduction_band_eV": 4.0}, {"charges": "0/-1", "above_valence_band_eV": 0.92, "below_conduction_band_eV": 3.92}, {"charges": "-1/-2", "above_valence_band_eV": 3.62, "below_conduction_band_eV": 1.22}], "formation_energy_with_fermi_level_at_valence_band_top_eV": {"+2": 0.07, "+1": 0.89, "0": 1.72, "-1": 2.64, "-2": 6.26}, "formation_energy_with_fermi_level_in_mid_gap_eV": 0.22, "growth_for_these_energies": {"favours_the_defect": "most", "chemical_potentials_from_elements_at_0_K_eV": {"Eu": -6.76, "Zr": -9.03}, "in_equilibrium_with": ["the phases into which the crystal would decompose, in its place", "O₂ gas at 1000 K and 1 bar", "solid TiO₂ from the Materials Project", "solid ZrO₂ from the Materials Project", "solid Eu₂Ti₂O₇ from the Materials Project"]}, "unpaired_electrons": {"+2": 3, "+1": 4, "0": 5, "-1": 6, "-2": 7}, "capture_of_a_carrier": {"charge_before": -2, "captures": "hole", "zero_phonon_line_eV": 3.62, "relaxation_energy_eV": 0.41, "mean_phonon_energy_meV": 80, "huang_rhys_factor": 5.1, "classical_barrier_to_nonradiative_capture_eV": 6.26, "emission_peak_if_radiative_eV": 3.21, "emission_width_at_300_K_eV": 0.45}}, "ground_state": {"method": "r²SCAN", "program": "our DFT code", "energy_above_hull_meV_per_atom": 13, "magnetic_order": "none"}, "notes_on_the_results": {"notes": ["Charges from +3 to −3 were calculated, in a supercell of 144 atoms whose images lie 10.7 Å apart. There, at one mean-value k-point, away from Γ, VASP relaxed 26 defect structures with PBEsol, and then, with r²SCAN, the best at each charge that the defect held. A relaxation stops, often at its first step in the second functional, once it is predicted to gain under 4 meV more in the first or 8 meV in the second, and that gain is counted. One that runs out of steps may have up to 50 meV left. The size correction (after Kumagai and Oba) uses a static permittivity of 22 to 65 by axis. Of three sites it is on the one that is lowest at a charge of −1, by 0.22 and 1.01 eV in PBEsol. Its other charges were started only there, and on another site its levels may differ. Of the five sites that Zr has, only three were calculated.", "Aligned by the mean electrostatic potential, HSE06's valence-band top lies 0.68 eV below r²SCAN's, and its conduction-band bottom 0.60 eV above r²SCAN's, whose gap is 3.55 eV with the supercell's settings. Unless it is said below, a deep level stays put while those edges move, so its depth changes by that edge's shift.", "It isn't clear whether one of its orbitals shifts with a band edge from r²SCAN to HSE06, which leaves its level (+3/+2) unsettled.", "At a charge of −1, with six unpaired electrons and 98% of the atoms' spin on one Eu, it has 8 O at 2.28 to 2.55 Å, where Zr had 8 O at 2.09 to 2.50 Å. At a charge of −2, with seven unpaired electrons and 91% of the atoms' spin on one Eu, it has 8 O at 2.32 to 2.59 Å, where Zr had 8 O at 2.09 to 2.50 Å. At a charge of 0, with five unpaired electrons and 85% of the atoms' spin on one Eu, it has 8 O at 2.25 to 2.55 Å, where Zr had 8 O at 2.09 to 2.50 Å. At a charge of +1, with four unpaired electrons and 74% of the atoms' spin on one Eu, it has 8 O at 2.26 to 2.56 Å, where Zr had 8 O at 2.09 to 2.50 Å. At a charge of +2, with three unpaired electrons and 65% of the atoms' spin on one Eu, it has 8 O at 2.28 to 2.53 Å, where Zr had 8 O at 2.09 to 2.50 Å.", "These energies put the crystal 13 meV per atom above its competing phases of other formulas, which is within the functional's error, so it is taken as level with them, which narrows the chemical potentials' range or fixes them.", "At a charge of −2 the defect can capture a hole from the valence-band top, which frees 3.62 eV. The atoms then move, by 0.8 amu^½ Å in mass-weighted distance, and give 0.41 eV to phonons, so the emission peaks at 3.21 eV. Of that relaxation, 0.20 eV is the correction for the cell's size, mostly for the ions' polarisation beyond it. The motion and its forces are only those within the cell. By the forces that set off that motion, the phonons' mean energy is 80 meV, and so the Huang–Rhys factor is 5.1. That makes the band 0.43 eV wide at half its height in the cold, and 0.45 eV at 300 K. The two states' parabolas cross 6.3 eV up, which is the classical barrier to capture without light. Any error in HSE06's gap passes into these energies. Stiff modes rule the phonons' mean energy, so the Huang–Rhys factor is a lower bound. This isn't the light of a transition within Eu's own d or f shells, which wasn't calculated. The hole is taken from its band's edge, though by this method it first traps itself in this crystal, by 0.58 eV, which would lower the zero-phonon line by as much. In our tests in GaN, this method's emission peaks were 0.15 to 0.9 eV too low.", "The energy at a charge of +3 turns on whether one of its orbitals shifts with a band edge from r²SCAN to HSE06, so neither that nor its levels are settled. Whether a charge more positive than +2 is stable isn't known, since that turns on an energy that this method can't give.", "These numbers aren't settled, and are only for information. With the Fermi level at the valence-band top, the formation energy came out at −0.48 eV at a charge of +3. Counted from the valence-band top, the runs put the level (+3/+2) at 0.55 eV.", "O₂ is taken as no richer than at 1000 K and 1 bar, and all else is at 0 K. With the Fermi level less than 2.20 eV below the conduction-band bottom its energy is below zero, so it would form until it had pushed the Fermi level back.", "The charges +1 and 0 are stable by 0.04 eV at most, which is within this method's error, so they may not all be stable. Each charge's spin was set by Hund's rule. Only the nearest neighbours are listed, so longer bonds may be left out. In such a compound of Ti, HSE06's gap may be too wide as well as too narrow, and the levels' depths err with it. The edges' error also passes into the formation energies of charged states, and of those with a shallow or localised carrier."]}, "run_times": {"this_property": ["Our DFT code, r²SCAN single point (72 atoms, 20 k-points): 83 s on 4 vCPUs (Intel Xeon 6975P-C).", "Our DFT code, HSE06 single point with band energies (72 atoms, 8 k-points, bands at 3 k-points): 11 min on 32 vCPUs (Intel Xeon).", "Our DFT code, r²SCAN single point with band energies (72 atoms, 24 k-points, bands at 4 k-points): 99 s on 4 vCPUs (AMD EPYC 9R45).", "Our DFT code, r²SCAN DFPT Γ-point phonons, permittivity and Born charges with their ground state (72 atoms, 20 k-points, further k-points of its own for the field's response): 17 min on 16 vCPUs (AMD EPYC).", "pydefect, finite-size charge corrections, 30 runs: 2 to 6 s each on 4 vCPUs, summing to 1.9 min.", "Its runs, timed or not, include those on the perfect crystal, and any on an element, but not those behind its hull of competing phases."]}}